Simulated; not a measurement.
{"formula": "CuNb3O8", "space_group": "P2_1/c", "property": "point defect", "of": {"defect": "Mg on Cu's site"}, "method": {"name": "r²SCAN supercell at one k-point, searched from several starting structures in PBEsol, relaxed in VASP, given its energies by single points in our DFT code, corrected for its size, and set against HSE06's band edges", "program": "VASP 6.6.1 for the supercells' structures, with our DFT code for their energies, our DFT code for the band edges and the permittivity, and pydefect 0.10.1 for the correction", "known_error": "Twenty donors' levels were 0.15 eV from measured ones on average, but the seven deeper than 0.1 eV were 0.4 off and the worst 1.4; formation energies were 0.5 eV off for Schottky and Frenkel pairs, nearly all in halides, and a like calculation of neutral oxygen vacancies was 0.8 eV off. All those tests but the oxygen vacancies' had VASP's energies for the supercells, and not our DFT code's. The cells weren't relaxed again in our DFT code, which would usually change the energies only slightly. A capture's relaxation and emission peak are more sensitive to that."}, "notes": ["Charges from +1 to −1 were calculated, in a supercell of 96 atoms whose images lie 9.1 Å apart. There, at one mean-value k-point, away from Γ, VASP relaxed ten defect structures with PBEsol, and then, with r²SCAN, the best at each charge that the defect held. A relaxation stops, often at its first step in the second functional, once it is predicted to gain under 4 meV more in the first or 8 meV in the second, and that gain is counted. One that runs out of steps may have up to 50 meV left. The size correction (after Kumagai and Oba) uses a static permittivity of 28 to 54 by axis.", "Only the nearest neighbours are listed, so longer bonds may be left out.", "The remaining notes are on the crystal's structure and ground state.", "r²SCAN binds monovalent Cu in oxides too weakly against divalent Cu and the metal, by about 0.1 eV for each Cu atom in our test against measurement. So it makes Cu₂O unstable against CuO and Cu, though the real one is stable.", "r²SCAN puts Cu's and Ag's filled d levels too high, so such a compound's gap is typically 0.8 to 1.5 eV too narrow, and can close."], "caution": "Some of these results are doubtful; see the notes after them.", "values": {"host_band_gap_eV": 1.77, "stable_charges": [1, 0], "further_charges_may_be_stable": true, "transition_levels": [{"charges": "+1/0", "above_valence_band_eV": 1.54, "below_conduction_band_eV": 0.24, "kind": "electron localised at the defect"}], "formation_energy_with_fermi_level_at_valence_band_top_eV": {"+1": -0.43, "0": 1.11}, "formation_energy_with_fermi_level_in_mid_gap_eV": 0.46, "growth_for_these_energies": {"favours_the_defect": "most", "chemical_potentials_from_elements_at_0_K_eV": {"Mg": -5.17, "Cu": 0.0}, "in_equilibrium_with": ["the phases into which the crystal would decompose, in its place", "solid CuO from the Materials Project", "solid Nb₂O₅ from the Materials Project", "solid MgNb₂O₆ from the Materials Project"]}, "unpaired_electrons": {"+1": 0, "0": 1}, "capture_of_a_carrier": {"charge_before": 0, "captures": "hole", "zero_phonon_line_eV": 1.54, "relaxation_energy_eV": 0.33, "mean_phonon_energy_meV": 77, "huang_rhys_factor": 4.2, "classical_barrier_to_nonradiative_capture_eV": 1.13, "emission_peak_if_radiative_eV": 1.21, "emission_width_at_300_K_eV": 0.39}}, "structure": {"cell": {"a": 7.523, "b": 5.047, "c": 15.314, "beta": 107.35}, "sites": [["Cu", "4e", 0.2409, 0.244, 0.0801], ["Nb", "4e", 0.0164, 0.7448, 0.1645], ["Nb", "4e", 0.2478, 0.7494, 0.4242], ["Nb", "4e", 0.4911, 0.2378, 0.3324], ["O", "4e", 0.0032, 0.0692, 0.0987], ["O", "4e", 0.0849, 0.581, 0.7844], ["O", "4e", 0.1475, 0.0734, 0.4527], ["O", "4e", 0.2349, 0.6025, 0.1549], ["O", "4e", 0.2782, 0.0781, 0.8452], ["O", "4e", 0.3507, 0.6028, 0.5387], ["O", "4e", 0.416, 0.0724, 0.2182], ["O", "4e", 0.4585, 0.5737, 0.8995]], "relaxed_in": "r²SCAN", "starting_structure": "a calculated one from the Materials Project"}, "ground_state": {"method": "r²SCAN", "program": "our DFT code", "energy_above_hull_meV_per_atom": 18, "magnetic_order": "none"}, "notes_on_the_results": {"notes": ["Aligned by the mean electrostatic potential, HSE06's valence-band top lies 0.70 eV below r²SCAN's, and its conduction-band bottom 0.24 eV above r²SCAN's, whose gap is 0.84 eV with the supercell's settings. Unless it is said below, a deep level stays put while those edges move, so its depth changes by that edge's shift.", "The formation energies and levels are from single points in our DFT code with r²SCAN, at the same k-point, on the structures that VASP relaxed: the perfect cell's and the defect's at a charge of +1, and also as the trapped electron distorts it. The elements' energies are our DFT code's too, as the chemical potentials are. The structures, the spins, the orbitals that decide which states count and the relaxation that follows a capture are VASP's. So are r²SCAN's own gap and band edges above, and the energy by which the perfect crystal traps a carrier, which therefore compares only roughly with the energies here.", "At the level (+1/0) the electron is localised on a single Nb (one with 6 O neighbours). Its energy is taken from the orbital that it fills, in the distorted cell with that orbital empty, since r²SCAN would spread it out, and moves with the conduction-band bottom from r²SCAN to HSE06. It isn't known whether the defect can turn negative, since no starting structure put a second electron into the first one's distortion.", "At a charge of +1, it has 6 O at 2.05 to 2.19 Å, where Cu had 6 O at 2.08 to 2.37 Å. At a charge of 0 the defect has the localised electron. 54% of its orbital is on one Nb, with 20% in all on two more Nb nearby. The first Nb's 6 bonds to O, of 1.88 to 2.17 Å, change by between −0.02 and +0.07 Å.", "These energies put the crystal 18 meV per atom above its competing phases of other formulas, which is within the functional's error, so it is taken as level with them, which narrows the chemical potentials' range or fixes them.", "At a charge of 0 the defect can capture a hole from the valence-band top, which frees 1.54 eV. The atoms then move, by 1.1 amu^½ Å in mass-weighted distance, and give 0.33 eV to phonons, so the emission peaks at 1.21 eV. Of that relaxation, 0.12 eV is the correction for the cell's size, mostly for the ions' polarisation beyond it. The motion and its forces are only those within the cell. By the forces that set off that motion, the phonons' mean energy is 77 meV, and so the Huang–Rhys factor is 4.2. That makes the band 0.37 eV wide at half its height in the cold, and 0.39 eV at 300 K. The two states' parabolas cross 1.1 eV up, which is the classical barrier to capture without light. Any error in HSE06's gap passes into these energies. Stiff modes rule the phonons' mean energy, so the Huang–Rhys factor is a lower bound. The hole is taken from its band's edge, though by this method it first traps itself in this crystal, by perhaps 0.16 eV, which would lower the zero-phonon line by as much. In our tests in GaN, this method's emission peaks were 0.15 to 0.9 eV too low.", "At a charge of −1 the extra electrons spread widely from each of the search's usual starting structures that settled in PBEsol, whose conduction band lies too low. A DX centre isn't ruled out.", "O₂ is taken as no richer than at 1000 K and 1 bar, and all else is at 0 K. With the Fermi level less than 0.43 eV above the valence-band top its energy is below zero, so it would form until it had pushed the Fermi level back."]}, "run_times": {"this_property": ["Our DFT code, r²SCAN single point (48 atoms, 18 k-points): 26 s on 4 vCPUs (AMD EPYC).", "Our DFT code, HSE06 single point with band energies (48 atoms, 32 k-points, bands at 2 k-points): 9.2 min on 32 vCPUs (AMD EPYC).", "Our DFT code, r²SCAN single point with band energies (48 atoms, 36 k-points, bands at 4 k-points): 18 s on 16 vCPUs (AMD EPYC).", "Our DFT code, r²SCAN DFPT Γ-point phonons, permittivity and Born charges with their ground state (48 atoms, 48 k-points, further k-points of its own for the field's response): 11 min on 16 vCPUs (AMD EPYC).", "pydefect, finite-size charge corrections, 16 runs: 2 to 4 s each on 4 vCPUs, summing to 43 s.", "Our DFT code, r²SCAN single point, 3 runs (96 atoms, 1 k-point): from 70 s (charged cell) to 93 s on 4 vCPUs (Intel Xeon), summing to 4.1 min.", "Our DFT code, r²SCAN single point with band energies (48 atoms, 36 k-points, bands at 12 k-points): 57 s on 4 vCPUs (Intel Xeon).", "Its runs, timed or not, include those on the perfect crystal, and any on an element, but not those behind its hull of competing phases."]}}